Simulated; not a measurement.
{"formula": "Rb3BP2", "space_group": "C2/c", "property": "surface energy and band edges", "of": {"face": "(1 1 0)", "termination": "P, with Rb at 0.36 Å beneath it as cut"}, "method": {"name": "r²SCAN+rVV10 on a slab", "program": "dft"}, "notes": ["The slab is bare and stoichiometric. A learned potential (PET-OMat) chose its cut and starting positions, from which r²SCAN+rVV10 relaxed it.", "The remaining notes are on the crystal's structure and ground state.", "The gap in r²SCAN+rVV10 is typically 20 to 30% too narrow, by our tests."], "caution": "Some of these results are doubtful; see the notes after them.", "structure": {"cell": {"a": 9.472, "b": 9.154, "c": 9.412, "beta": 110.79}, "sites": [["Rb", "4e", 0, 0.1545, 0.25], ["Rb", "8f", 0.2069, 0.4493, 0.9836], ["B", "4e", 0, 0.7829, 0.25], ["P", "8f", 0.1221, 0.22, 0.6447]], "relaxed_in": "r²SCAN+rVV10", "starting_structure": "a measured one from the Crystallography Open Database", "slab": {"atoms": 24, "thickness_A": 12.7, "surface_cell": {"a": 6.59, "b": 9.41, "gamma": 75.2}}}, "values": {"surface_energy_J_per_m2": null, "ionisation_energy_eV": null, "electron_affinity_eV": null}, "ground_state": {"method": "r²SCAN+rVV10", "program": "dft", "energy_above_hull_meV_per_atom": 0, "magnetic_order": "none"}, "notes_on_the_results": {"notes": ["More than 3.5 Å below the face, neighbouring atoms move 2.4 Å against each other as the slab relaxes, so it may no longer be a piece of this crystal. So its figures are unreliable, and none is given as a value.", "The cut breaks 16.7 Rb–P (3.41 to 3.86 Å) and 6.7 Rb–B (3.37 to 3.40 Å) bonds per nm², besides 8.3 Rb–Rb (3.55 to 4.22 Å) and 3.3 Rb–P (3.99 Å) contacts, for the two new faces together."], "on_the_method": {"known_error": "None applies, since it gives no value."}}, "run_times": {"this_property": ["The learned potential PET-OMat, first guess at the structure, which DFT may not use (12 atoms): 9 s on 4 vCPUs (AMD EPYC).", "The learned potential PET-OMat, screening and relaxations of candidate slabs, 3 runs (at most 128 atoms): from 39 s (1 face) to 5.3 min (16 faces) on 16 vCPUs, summing to 6.7 min.", "r²SCAN+rVV10 relaxation in a fixed cell (24 atoms, 6 k-points, cell with vacuum, 5 steps): 26 s on 4 vCPUs (AMD EPYC 9R45).", "r²SCAN+rVV10 single point, 4 runs: from 8 s (12 atoms, 48 k-points) to 32 s (24 atoms, 8 k-points, cell with vacuum) on 4 vCPUs, summing to 59 s.", "r²SCAN+rVV10 relaxation in a fixed cell, 6 runs (cell with vacuum): from 9 s (24 atoms, 9 k-points, 5 steps) to 38 s (36 atoms, 6 k-points, 5 steps) on 16 vCPUs, summing to 2.1 min.", "r²SCAN+rVV10 single point, 6 runs (cell with vacuum): from 6 s (24 atoms, 12 k-points) to 57 s (36 atoms, 12 k-points) on 16 vCPUs, summing to 2.7 min.", "r²SCAN+rVV10 single point, 3 runs (24 atoms, 4 k-points, cell with vacuum): 26 to 31 s each on 4 vCPUs (Intel Xeon), summing to 85 s.", "r²SCAN+rVV10 single point with band energies, 3 runs (36 atoms, cell with vacuum): from 37 s (12 k-points, bands at 17 k-points) to 55 s (16 k-points, bands at 20 k-points) on 16 vCPUs (Intel Xeon), summing to 2.4 min.", "r²SCAN+rVV10 single point with band energies, 2 runs (12 atoms, 30 k-points, bands at 1 k-point): 9 s each on 4 vCPUs (Intel Xeon).", "HSE06 single point with band energies (12 atoms, 30 k-points, bands at 4 k-points): 18 s on 16 vCPUs (Intel Xeon).", "HSE06 single point, 3 runs (24 atoms, 4 k-points, cell with vacuum): 15 to 36 s each on 16 vCPUs, summing to 78 s.", "Together these used 4.4 vCPU-hours.", "These runs were for 4 cuts of its faces together."]}}